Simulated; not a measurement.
{"property": "migration barrier of a dopant or an impurity", "host": "Si2N2O", "host_structure": "orthorhombic", "guest": "Pd", "defect": "interstitial Pd", "charge": 0, "unpaired_electrons": 0, "choice_of_charge": "A rough first look in r²SCAN tried the charges +2, +1 and 0. This one was taken as the lowest of those over part of the gap. It needn't be the stable one at a given Fermi level.", "definition": "The highest point of the lowest path that was found on which the guest can travel without end in at least one direction, counted from the defect's lowest form (a form is a relaxed local minimum), at a fixed charge and spin. As for diffusion in equilibrium, the path needn't pass through that form, though a guest that starts there has to get out of it first. The guest may take a host atom's site while that atom stays beside it (within 3.3 Å for the lowest form, unless the path has a lower one, and about 4.7 Å on the way, or 0.3 Å more in the larger cell). It leaves out the energy to form the defect, and any trapping at others.", "method": "Plane-wave PAW DFT in our DFT code, on the host's r²SCAN lattice, with the supercell fixed and all atoms free. Forms were relaxed from many starts and joined by climbing-image elastic bands, in r²SCAN at 420 eV, in 80 sites with one mean-value k-point. The search then went on from its low forms and hops in 240 sites with the Γ point. In all it took 81 relaxations and 28 bands in r²SCAN. r²SCAN's barrier is from single points on the deciding structures, at 520 eV with one mean-value k-point. HSE06's adds to each of those the change from r²SCAN to HSE06 in the 80-site cell, where both relaxed the forms and the bands. HSE06 had no search of its own. The barrier has no spin polarisation. Single points at 420 eV, with the searches' k-points, then tested the lowest form and the highest saddle against r²SCAN's triplet and, if that lay under 2.5 eV above, against a start with opposite spins. Warnings about magnetism can come from those. There is no zero-point, thermal, spin–orbit or added dispersion term.", "known_errors": "Against measured barriers of interstitials, r²SCAN missed 13 in covalent semiconductors, mostly silicon, by 0.11 eV on average (at worst 0.75 too low); 5 of H, Li and He in TiO₂, SnO₂ and In₂O₃ by 0.42 eV on average (at worst 1.15 too low); and 10 loosely measured ones, most in nitrides, by 0.43 eV on average (at worst 1.15 too low). HSE06 did about as well. None was of a halogen or in HfO₂, ZrO₂ or Al₂O₃, and a measured barrier can include trapping or be along a harder direction. The search can miss a lower form or path. A second one, with other random starts and twice the effort, moved 3 of 97 barriers by over 0.1 eV. VASP, on the same structures, came within 0.02 eV of 18 r²SCAN barriers of closed-shell defects in hosts with a gap, on average, and 0.11 at worst.", "migration_barrier_eV": {"r2SCAN": 0.44, "HSE06": 0.43}, "r2SCAN_barrier_is_for_travel": "along [0 0 1]", "directions": {"about": "These are r²SCAN's as relaxed, and those by extent count from form A. Directions and planes are in the conventional cell, and stand for their equivalents, which together may span more dimensions than one path does. All but the lowest had a lighter search, and so are upper bounds.", "r2SCAN_barriers_by_extent_of_travel_eV": {"along [0 0 1]": 0.44}}, "path": {"about": "Structures and energies here are r²SCAN's as relaxed, before the final single points, and energies count from form A. A letter stands for all of a form's copies by symmetry, and a hop may be taken either way. Up to five of the lowest forms are listed, with those on the path. Other atoms than those named may lie well off their sites.", "forms": {"A": {"r2SCAN_energy_eV": 0.0, "is": "Pd between the sites. Nearest to the guest are 2 O at 2.44 to 2.49 Å, 2 N at 2.45 to 2.46 Å, 2 Si at 2.84 to 2.86 Å, 1 O at 2.91 Å and 3 N at 3.02 to 3.05 Å."}}, "hops": [{"hop": 1, "between": ["A", "A"], "largest_moves": "Pd by 2.9 Å", "r2SCAN_energies_along_it_eV": [0.0, 0.18, 0.44, 0.32, 0.25, 0.11, 0.0], "is_the_highest": true}], "a_sequence_of_hops_that_repeats": [1], "at_the_highest_saddle": "Nearest to the guest are 2 O at 2.28 to 2.33 Å, 2 Si at 2.61 Å and 4 N at 2.64 to 2.76 Å."}, "r2SCAN_as_relaxed_by_sites_in_the_supercell_eV": {"80": 0.44, "240": 0.44, "80, for the larger cell's form and saddle": 0.44}, "structures": {"about": "The cells are the host's r²SCAN ones. The atoms are those within 4.5 Å of the guest, in Å from it, as r²SCAN relaxed them. The saddle needn't lie beside the lowest form.", "space_group": "Cmc2_1 (36)", "conventional_cell_ang": [[8.884, 0.0, 0.0], [0.0, 5.501, 0.0], [0.0, 0.0, 4.856]], "supercell_ang": [[8.884, 11.003, 0.0], [8.884, -11.003, 0.0], [8.884, 0.0, -14.568]], "lowest_form": ["Pd 0.00 0.00 0.00", "O 0.01 2.43 -0.27", "N -1.94 -1.30 -0.76", "N 1.95 -1.29 -0.76", "O 0.01 -0.78 2.36", "Si -2.84 -0.03 0.02", "Si 2.86 -0.03 0.02", "O 0.01 -0.87 -2.77", "N -2.52 1.49 -0.74", "N 2.54 1.49 -0.74", "N -2.52 0.09 1.71", "N 2.54 0.09 1.71", "Si -1.56 -1.14 -2.44", "Si 1.58 -1.14 -2.44", "Si -1.58 2.71 0.01", "Si -1.57 -1.14 2.47", "Si 1.59 2.71 0.02", "Si 1.59 -1.14 2.47", "O 0.01 -3.18 -0.26", "Si -1.55 -2.80 0.01", "Si 1.57 -2.80 0.01", "N -1.91 -2.65 1.69", "N 1.93 -2.65 1.69", "N -1.93 2.85 1.69", "N 1.95 2.85 1.69", "N -2.49 0.11 -3.17", "N 2.51 0.11 -3.17", "Si -2.87 1.62 -2.42", "Si 2.89 1.62 -2.42", "Si -2.87 1.61 2.45", "Si 2.89 1.61 2.45", "O -4.42 -0.37 -0.23", "O 4.44 -0.37 -0.23"], "highest_saddle": ["Pd 0.00 0.00 0.00", "O 0.00 -2.11 0.87", "O 0.00 1.43 -1.83", "Si 1.58 1.57 -1.37", "Si -1.58 1.57 -1.37", "N 1.97 1.73 0.31", "N -1.97 1.73 0.31", "N 2.52 -1.07 0.34", "N -2.53 -1.07 0.34", "Si 1.60 -2.33 1.10", "Si -1.61 -2.33 1.10", "Si 2.87 0.47 1.08", "Si -2.87 0.47 1.08", "N 2.51 0.32 -2.11", "N -2.51 0.32 -2.11", "Si 2.86 -1.19 -1.35", "Si -2.87 -1.19 -1.35", "O 0.00 1.23 3.27", "O 0.00 3.54 0.83", "N 2.50 0.32 2.76", "N -2.50 0.32 2.76", "Si 1.57 3.23 1.08", "Si -1.58 3.23 1.08", "N 1.94 -2.44 -2.10", "N -1.94 -2.44 -2.10", "Si 1.57 1.56 3.51", "Si -1.57 1.56 3.51", "N 1.95 -2.44 2.77", "N -1.96 -2.44 2.77", "N 1.99 3.08 -2.11", "N -1.99 3.08 -2.11", "N 1.97 -3.81 0.32", "N -1.97 -3.81 0.32", "Si 1.57 -3.95 -1.35", "Si -1.58 -3.95 -1.35", "O 0.00 -1.95 -4.02"]}, "warnings_in_any_run_including_those_set_aside": {"cutoff_below_recommended": "The cutoff of 420 eV is below the recommended 500 eV.", "changed_orbitals": "An atom's p, d or f electrons moved to other orbitals or atoms between two SCF runs.", "neb_electronic_states": "The barrier may be based on energies from two different electronic states.", "neb_end_point": "The last end point is at least 0.339 eV higher than another geometry on the same side of the energy maximum, so the barrier from this end point is underestimated."}, "run_times": ["a first look at one charge, with several r²SCAN relaxations side by side, in our DFT code (81 atoms): 167 s on 16 vCPUs (AMD EPYC).", "a stretch of the search, which is many r²SCAN relaxations and elastic bands, in our DFT code, 2 runs (81 to 241 atoms): 1,367 to 2,848 s each on 16 vCPUs (AMD EPYC).", "r²SCAN single point, in our DFT code, 2 runs (81 atoms): 14 to 24 s each on 16 vCPUs (AMD EPYC).", "r²SCAN single point, at the higher cutoff and on the finer mesh, in our DFT code, 2 runs (241 atoms): 51 to 60 s each on 16 vCPUs (AMD EPYC).", "relaxations in r²SCAN and then in HSE06, in our DFT code (81 atoms): 55 s on 16 vCPUs (AMD EPYC).", "elastic bands in r²SCAN and then in HSE06, with their ends' relaxations, in our DFT code (81 atoms): 259 s on 16 vCPUs (AMD EPYC).", "HSE06 single point, in our DFT code (81 atoms): 39 s on 16 vCPUs (AMD EPYC).", "r²SCAN single points that test a closed shell against spin-polarised states, in our DFT code, 3 runs (81 to 241 atoms): 48 to 153 s each on 16 vCPUs (AMD EPYC)."]}